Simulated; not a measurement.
{"case": "Sc in place of Ni at the interface of NiGe(101) on Ge(111)", "method": "The results below are calculated by density functional theory, and not measured. Each follows the name of its functional. The learned potential PET-MAD relaxed 200 starting structures. From its lowest and undistorted sites, r²SCAN in our DFT code (PAW, 500 eV, Gaussian smearing of 0.1 eV) relaxed 26 to 0.02 eV/Å on a shifted 3×3 k-mesh, and gave the listed sites' values on 6×5. The slab has a dipole correction. Its two ends are held, at the distance that PET-MAD's relaxation or else the clean cell gave, unless r²SCAN's stress across it was over 0.3 GPa and so reset that. HSE06, also in our DFT code, ran on the whole cell at r²SCAN's structures. Its value is its difference from r²SCAN on 2×2, added to r²SCAN's. Taking that on 2×2 with another shift instead moves the energies and shifts that are given by up to 0.04 eV. For 4 of HSE06's sites our DFT code warned that a state with a gap or unpaired electrons might lie lower, which wasn't pursued. Band edges are the bulk crystal's in the same functional, placed in the cell by the potential at its atoms. For the lower density, each region's lowest site, and any undistorted rival of a distorted one, were relaxed again by r²SCAN in a wider cell, with spin where they had it and values on 3×3. So were other listed sites of the main sites' sort, lowest first, for as long as the small cell put one over 0.1 eV under the wider cell's lowest so far, but for any that our test marks as bonding across the cell. The meshes leave a change of under about 0.03 eV between the densities unresolved. A site has spin only where a moment is given. Nothing has spin–orbit coupling.", "check_against_measurements": "This method failed its check against measurements: r²SCAN missed 14 segregation and partition energies at silicides and germanides by 0.46 eV (root mean square), against 0.28 eV for guessing zero, though nearly all of those rest on one study each and about half weren't at equilibrium. Its shifts at the lowest site missed 22 measured changes in the effective barrier, mostly at unknown densities of dopant, by 0.26 eV, against 0.29 eV for guessing no change, and had the right sign for only 11 of the 15 that were 0.1 eV or more. No measurement tested the segregation energy from the semiconductor's interior, which site is lowest, the barriers themselves, or any value in HSE06 or at the lower density.", "numerical_checks": "In 24 cases at contacts, r²SCAN single points in VASP came within 0.08 eV of our DFT code's for one segregation energy each and any shift, and a finer k-mesh moved those by up to 0.04 eV. A longer search found no lower site for that energy but for a form of Se in Si that only a dense sheet can take. A slab thinner by a fifth moved four dopants' energies at one contact by up to 0.07 eV from the semiconductor's interior and 0.13 eV from the metal's.", "limits": "This is one ordered interface at 0 K, with one dopant atom in each cell. It has no steps, dislocations, vacancies, clusters or second phases, which can dominate a real sample, and nothing tests whether so much of the dopant would dissolve.", "interface": "Calculated figures here are r²SCAN's, unless another method is named. NiGe (MnP type, space group Pnma, with a = 5.31, b = 3.45 and c = 5.80 Å before straining) is laid with its (101) face on Ge(111), and its [1 0 −1] direction along the semiconductor's [1 0 −1]. The semiconductor has r²SCAN's own lattice, and the contact is strained to fit it, by +2.0% along that direction and +0.7% across it. That leaves it under a mean tension of 2.8 GPa, which a relaxed film lacks. That stress lowers a dopant's energy inside the contact by about 0.09 eV for each 5 Å³ that it adds, and does the opposite for one that shrinks the crystal. This orientation was picked because it fits a small cell, and needn't be the one in which a real film grows. The Ge ends in a plane of 4 Ge. The next plane has 4 Ge, and the one over it 4 Ni and 2 Ge. At the interface, 3 Ge lie off the contact's own sites, and are counted with it. The bonds from the semiconductor to the contact, up to 1.2 times the sum of the covalent radii, are 4 Ge–Ge of 2.43 to 2.53 Å. The slab has 30 Å of the semiconductor under 16 Å of the contact. The contact's far face is held on the strained crystal's sites, and is bare. Hydrogen closes every bond of the semiconductor's far face. The learned potential PET-MAD searched over where each crystal ends and how the two lie, with single atoms of Ni and Ge added or removed, and r²SCAN relaxed 10 of its lowest structures. The lowest of those was taken. Short anneals with that potential then found no lower arrangement of the same atoms, and in r²SCAN another is only 0.17 eV higher. The search may have missed a lower structure, and kept only abrupt ones, so any mixing or further reaction of the two crystals is left out. The structure wasn't compared with a measured one.", "definitions": "The segregation energy is that of the cell with Sc on the lowest site found at the interface, less that with it on the lowest found in one side's interior, both in place of Ni. It is negative where the dopant prefers the interface, which reaches from about 3.3 Å under the boundary to 3.7 Å over it. The boundary is the height at which Ge, below, meets NiGe. The energies in sites count from that lowest site at the interface. Every cell is neutral and has one dopant, so in an interior too the dopants form a sheet. Its carriers can pass to the other side, 1 to 2 nm away, so that reference isn't a bulk crystal's at a set Fermi level. The shift is the doped cell's barrier for electrons less the clean cell's, from the electrostatic potential at the deep atoms of each side, so that it includes any band bending in the first 1 to 2 nm. The barrier for holes changes by as much the other way. A barrier lies between the Fermi level and a band edge of bulk Ge, and is negative where the Fermi level is in that band. Sc was also tried in place of Ge or as an interstitial, with DFT only where the potential put that near the lowest. Sites that replace different atoms are compared at the chemical potentials that the crystals Ge and NiGe set.", "warnings": ["HSE06 had a coarse k-mesh here, on which other contacts' shifts were up to about 0.1 eV off.", "Some of these results are doubtful; see the notes after them."], "dopant_density_in_1e14_per_cm2": 1.79, "segregation_energy_eV": {"from the interior of NiGe": {"r2SCAN": -1.11, "HSE06": -1.45}}, "electron_barrier_shift_eV": {"r2SCAN": 0.09, "HSE06": 0.11}, "lowest_site_at_the_interface": {"relaxed_in": "r2SCAN", "place": "the second atomic layer of NiGe", "sort": "in place of Ni", "height_over_the_boundary_A": 1.9, "neighbours": "8 Ge at 2.68 to 3.09 Å and 1 Ni at 3.31 Å", "replaces_atom": 100, "moved_off_that_site_A": 1.0, "largest_move_of_another_atom_A": 1.4}, "barriers_eV": {"r2SCAN": {"clean": {"for electrons": 0.25, "for holes": 0.11}, "doped": {"for electrons": 0.34, "for holes": 0.02}}, "HSE06": {"clean": {"for electrons": 0.46, "for holes": 0.29}, "doped": {"for electrons": 0.57, "for holes": 0.18}}}, "at_a_lower_density_in_r2SCAN": {"dopant_density_in_1e14_per_cm2": 0.9, "segregation_energy_eV": {"from the interior of NiGe": -1.38}, "electron_barrier_shift_eV": -0.03, "neighbours_at_the_interface": "7 Ge at 2.68 to 2.98 Å and 1 Ni at 3.30 Å"}, "over_all_sorts_of_site_in_r2SCAN": {"lowest_sort": {"at the interface": "in place of Ge", "inside Ge": "in place of Ge", "inside NiGe": "in place of Ge"}, "segregation_energy_eV": {"from the interior of Ge": -2.8, "from the interior of NiGe": -0.93}, "electron_barrier_shift_eV": 0.09}, "sites": [{"relaxed_in": "r2SCAN", "place": "the interior of Ge", "sort": "in place of Ge", "height_over_the_boundary_A": -15.2, "neighbours": "4 Ge at 2.61 to 2.63 Å", "replaces_atom": 33, "counts_as_the_interface": false, "energy_eV": {"r2SCAN": 2.45}, "raises_the_upper_ends_levels_against_the_lowers_by_eV": {"r2SCAN": -0.27}}, {"relaxed_in": "r2SCAN", "place": "the interface", "sort": "as an interstitial", "height_over_the_boundary_A": 0.7, "neighbours": "2 Ni at 2.58 to 2.88 Å and 9 Ge at 2.69 to 3.23 Å", "largest_move_of_another_atom_A": 0.7, "counts_as_the_interface": true, "energy_eV": {"r2SCAN": -0.21}, "electron_barrier_shift_eV": {"r2SCAN": -0.31}}, {"relaxed_in": "r2SCAN", "place": "the second atomic layer of NiGe", "sort": "in place of Ni", "height_over_the_boundary_A": 1.9, "neighbours": "7 Ge at 2.66 to 3.11 Å and 1 Ni at 2.88 Å", "replaces_atom": 101, "moved_off_that_site_A": 0.8, "largest_move_of_another_atom_A": 1.0, "counts_as_the_interface": true, "energy_eV": {"r2SCAN": 0.19}, "electron_barrier_shift_eV": {"r2SCAN": 0.04}}, {"relaxed_in": "r2SCAN", "place": "the second atomic layer of NiGe", "sort": "in place of Ni", "height_over_the_boundary_A": 1.9, "neighbours": "8 Ge at 2.72 to 3.25 Å and 1 Ni at 3.31 Å", "replaces_atom": 100, "moved_off_that_site_A": 1.0, "largest_move_of_another_atom_A": 1.9, "counts_as_the_interface": true, "energy_eV": {"r2SCAN": 0.21}, "electron_barrier_shift_eV": {"r2SCAN": 0.11}}, {"relaxed_in": "r2SCAN", "place": "the second atomic layer of NiGe", "sort": "in place of Ni", "height_over_the_boundary_A": 1.9, "neighbours": "8 Ge at 2.68 to 3.09 Å and 1 Ni at 3.31 Å", "replaces_atom": 100, "moved_off_that_site_A": 1.0, "largest_move_of_another_atom_A": 1.4, "counts_as_the_interface": true, "energy_eV": {"r2SCAN": 0.0, "HSE06": 0.0}, "electron_barrier_shift_eV": {"r2SCAN": 0.09, "HSE06": 0.11}}, {"relaxed_in": "r2SCAN", "place": "the second atomic layer of NiGe", "sort": "in place of Ni", "height_over_the_boundary_A": 2.0, "neighbours": "7 Ge at 2.70 to 2.93 Å and 1 Ni at 3.24 Å", "replaces_atom": 88, "moved_off_that_site_A": 0.7, "counts_as_the_interface": true, "energy_eV": {"r2SCAN": 0.05, "HSE06": 0.19}, "electron_barrier_shift_eV": {"r2SCAN": -0.08, "HSE06": -0.08}}, {"relaxed_in": "r2SCAN", "place": "the third atomic layer of NiGe", "sort": "in place of Ge", "height_over_the_boundary_A": 3.5, "neighbours": "5 Ni at 2.57 to 2.89 Å and 7 Ge at 2.72 to 3.25 Å", "replaces_atom": 93, "counts_as_the_interface": true, "energy_eV": {"r2SCAN": -0.35, "HSE06": -0.25}, "electron_barrier_shift_eV": {"r2SCAN": 0.09, "HSE06": 0.11}}, {"relaxed_in": "r2SCAN", "place": "the interior of NiGe", "sort": "in place of Ni", "height_over_the_boundary_A": 8.8, "neighbours": "6 Ge at 2.63 to 2.74 Å and 4 Ni at 2.69 to 3.10 Å", "replaces_atom": 114, "counts_as_the_interface": false, "energy_eV": {"r2SCAN": 1.11, "HSE06": 1.45}}, {"relaxed_in": "r2SCAN", "place": "the interior of NiGe", "sort": "in place of Ge", "height_over_the_boundary_A": 8.9, "neighbours": "7 Ni at 2.53 to 3.32 Å and 6 Ge at 2.91 to 3.17 Å", "replaces_atom": 135, "counts_as_the_interface": false, "energy_eV": {"r2SCAN": 0.64}}, {"relaxed_in": "r2SCAN", "place": "the interior of NiGe", "sort": "in place of Ge", "height_over_the_boundary_A": 9.0, "neighbours": "7 Ni at 2.52 to 3.29 Å and 6 Ge at 2.93 to 3.14 Å", "replaces_atom": 115, "counts_as_the_interface": false, "energy_eV": {"r2SCAN": 0.57}}], "change_in_an_electrons_potential_energy": {"about": "In r²SCAN, with the dopant on that lowest site: the median over the other atoms in slices of 4 Å, against the deep atoms of Ge.", "height_over_the_boundary_A": [-30, -26, -21, -18, -15, -10, -6, -2, 2, 6, 10, 14, 17], "eV": [0.0, 0.0, 0.0, 0.0, 0.0, 0.01, 0.02, 0.04, -0.06, -0.08, -0.09, -0.09, -0.1]}, "structures": {"about": "Cartesian positions in Å, both relaxed in r²SCAN. The doped one has the lowest site at the interface, and began as the clean one with that atom replaced. Atoms count from 1.", "cell": [[0.0, 6.9508, 0.0], [-8.0261, 0.0, 0.0], [0.0, 0.0, 62.732]], "boundary_z": 39.51, "held_atoms": [1, 2, 7, 8, 13, 14, 19, 20, 25, 26, 27, 28, 125, 126, 127, 128, 129, 130, 131, 132, 145, 146, 147, 148, 149, 150, 151, 152], "clean": ["Ge -0.006 2.322 8.041", "Ge -6.026 3.480 8.822", "Ge -6.026 3.482 11.270", "Ge -4.020 4.640 12.090", "Ge -4.020 4.641 14.545", "Ge -2.014 5.799 15.365", "Ge -2.013 5.797 8.042", "Ge -0.006 0.005 8.822", "Ge -0.007 0.007 11.270", "Ge -6.026 1.164 12.090", "Ge -6.027 1.165 14.545", "Ge -4.020 2.323 15.365", "Ge -4.019 2.322 8.041", "Ge -2.013 3.480 8.822", "Ge -2.013 3.482 11.270", "Ge -0.007 4.640 12.090", "Ge -0.007 4.641 14.545", "Ge -6.027 5.799 15.365", "Ge -6.026 5.797 8.043", "Ge -4.019 0.005 8.822", "Ge -4.020 0.007 11.270", "Ge -2.013 1.164 12.090", "Ge -2.014 1.165 14.545", "Ge -0.007 2.323 15.365", "H -0.006 2.323 6.500", "H -2.013 5.798 6.501", "H -4.019 2.323 6.500", "H -6.025 5.798 6.502", "Ge -2.014 5.800 17.823", "Ge -0.008 0.007 18.643", "Ge -0.009 0.008 21.101", "Ge -6.028 1.166 21.921", "Ge -6.029 1.167 24.379", "Ge -4.024 2.325 25.202", "Ge -4.026 2.326 27.661", "Ge -2.019 3.484 28.479", "Ge -2.022 3.485 30.938", "Ge -0.024 4.648 31.765", "Ge -0.035 4.649 34.227", "Ge -6.049 5.809 35.017", "Ge -4.021 2.324 17.822", "Ge -2.015 3.482 18.642", "Ge -2.015 3.483 21.100", "Ge -0.008 4.640 21.918", "Ge -0.008 4.641 24.375", "Ge -6.029 5.799 25.196", "Ge -6.030 5.801 27.653", "Ge -4.020 6.952 28.466", "Ge -4.017 6.949 30.920", "Ge -2.023 1.163 31.747", "Ge -2.025 1.165 34.204", "Ge -8.017 2.300 34.956", "Ge -6.027 5.800 17.823", "Ge -4.021 0.007 18.643", "Ge -4.021 0.008 21.102", "Ge -2.015 1.166 21.922", "Ge -2.016 1.168 24.381", "Ge -0.009 2.325 25.202", "Ge -0.009 2.327 27.662", "Ge -6.031 3.489 28.486", "Ge -6.033 3.493 30.948", "Ge -4.021 4.641 31.777", "Ge -4.027 4.644 34.248", "Ge -2.035 5.823 35.089", "Ge -0.008 2.324 17.822", "Ge -6.027 3.482 18.642", "Ge -6.027 3.483 21.099", "Ge -4.021 4.640 21.920", "Ge -4.022 4.642 24.378", "Ge -2.013 5.799 25.195", "Ge -2.012 5.799 27.651", "Ge -0.009 0.008 28.477", "Ge -0.008 0.012 30.936", "Ge -6.013 1.166 31.733", "Ge -6.000 1.164 34.180", "Ge -4.014 2.322 35.071", "Ge -6.078 5.811 37.467", "Ge -4.112 6.954 38.382", "Ge -7.964 0.063 40.927", "Ge -7.977 2.307 37.386", "Ge -6.030 3.505 38.293", "Ge -6.641 3.555 40.667", "Ge -2.027 5.845 37.581", "Ge -8.029 0.047 38.395", "Ge -4.671 0.061 40.806", "Ge -4.017 2.326 37.555", "Ge -1.082 3.547 40.487", "Ni -2.275 0.048 42.205", "Ni -6.304 1.597 42.041", "Ni -5.006 1.842 44.483", "Ni -0.967 0.069 44.593", "Ge -3.334 0.061 44.388", "Ge -0.701 1.762 42.848", "Ge -3.906 1.905 42.314", "Ge -6.565 0.069 43.839", "Ni -6.703 0.063 46.106", "Ni -2.711 1.747 46.065", "Ge -5.125 1.802 46.818", "Ge -0.359 1.810 46.152", "Ni -2.264 3.545 42.375", "Ni -6.302 5.488 42.055", "Ni -5.013 5.233 44.486", "Ni -0.892 3.533 44.528", "Ge -3.278 3.539 44.563", "Ge -0.687 5.313 42.870", "Ge -3.919 5.167 42.320", "Ge -6.562 3.535 43.627", "Ni -6.707 3.538 46.000", "Ni -2.712 5.328 46.067", "Ge -5.127 5.274 46.819", "Ge -0.361 5.267 46.146", "Ge -1.939 3.469 38.216", "Ni -1.386 1.806 48.410", "Ni -5.403 0.063 48.461", "Ge -7.751 0.062 48.330", "Ge -2.991 0.062 47.696", "Ni -3.100 0.062 49.995", "Ni -7.123 1.804 49.917", "Ni -5.828 1.801 52.296", "Ni -1.772 0.061 52.331", "Ge -4.134 0.062 52.246", "Ge -1.509 1.803 50.728", "Ge -4.775 1.804 50.064", "Ge -7.402 0.062 51.544", "Ni -7.453 0.061 53.860", "Ni -3.458 1.799 53.819", "Ni -2.141 1.799 56.191", "Ni -6.135 0.061 56.232", "Ge -0.462 0.061 56.109", "Ge -5.868 1.799 54.613", "Ge -1.105 1.799 53.941", "Ge -3.726 0.061 55.438", "Ni -1.385 5.270 48.410", "Ni -5.388 3.538 48.443", "Ge -7.731 3.538 48.306", "Ge -2.971 3.538 47.657", "Ni -3.096 3.537 49.983", "Ni -7.122 5.270 49.917", "Ni -5.828 5.273 52.295", "Ni -1.773 3.537 52.336", "Ge -4.132 3.537 52.239", "Ge -1.509 5.271 50.727", "Ge -4.775 5.271 50.064", "Ge -7.409 3.537 51.545", "Ni -7.453 3.537 53.860", "Ni -3.458 5.274 53.819", "Ni -2.141 5.274 56.191", "Ni -6.135 3.537 56.232", "Ge -0.462 3.537 56.109", "Ge -5.868 5.274 54.613", "Ge -1.105 5.274 53.941", "Ge -3.726 3.537 55.438"], "doped": ["Ge -0.006 2.322 8.188", "Ge -6.026 3.480 8.970", "Ge -6.052 3.474 11.417", "Ge -4.049 4.631 12.236", "Ge -4.072 4.625 14.690", "Ge -2.068 5.782 15.510", "Ge -2.013 5.797 8.190", "Ge -0.006 0.005 8.969", "Ge -0.033 -0.001 11.417", "Ge -6.055 1.156 12.236", "Ge -6.078 1.150 14.691", "Ge -4.075 2.306 15.509", "Ge -4.019 2.322 8.189", "Ge -2.012 3.480 8.969", "Ge -2.039 3.474 11.417", "Ge -0.036 4.631 12.236", "Ge -0.059 4.625 14.690", "Ge -6.081 5.782 15.510", "Ge -6.026 5.797 8.190", "Ge -4.019 0.005 8.970", "Ge -4.046 -0.001 11.417", "Ge -2.042 1.156 12.236", "Ge -2.065 1.150 14.691", "Ge -0.062 2.306 15.509", "H -0.006 2.323 6.648", "H -2.013 5.798 6.649", "H -4.019 2.323 6.648", "H -6.025 5.798 6.649", "Ge -2.091 5.776 17.966", "Ge -0.089 -0.019 18.786", "Ge -0.112 -0.024 21.243", "Ge -6.134 1.132 22.061", "Ge -6.158 1.126 24.518", "Ge -4.156 2.283 25.340", "Ge -4.181 2.277 27.797", "Ge -2.175 3.429 28.614", "Ge -2.201 3.419 31.070", "Ge -0.211 4.585 31.898", "Ge -0.251 4.574 34.359", "Ge -6.254 5.724 35.109", "Ge -4.098 2.300 17.966", "Ge -2.095 3.457 18.785", "Ge -2.118 3.451 21.242", "Ge -0.114 4.607 22.061", "Ge -0.137 4.601 24.519", "Ge -6.160 5.758 25.337", "Ge -6.182 5.752 27.794", "Ge -4.178 6.909 28.613", "Ge -4.200 6.902 31.070", "Ge -2.195 1.099 31.897", "Ge -2.212 1.085 34.362", "Ge -8.232 2.253 35.170", "Ge -6.105 5.776 17.966", "Ge -4.101 -0.018 18.786", "Ge -4.124 -0.024 21.243", "Ge -2.121 1.132 22.064", "Ge -2.145 1.127 24.522", "Ge -0.140 2.283 25.340", "Ge -0.163 2.277 27.798", "Ge -6.188 3.438 28.623", "Ge -6.213 3.436 31.085", "Ge -4.198 4.588 31.897", "Ge -4.216 4.578 34.356", "Ge -2.239 5.740 35.261", "Ge -0.085 2.300 17.966", "Ge -6.108 3.457 18.785", "Ge -6.131 3.451 21.242", "Ge -4.128 4.607 22.061", "Ge -4.151 4.601 24.518", "Ge -2.148 5.757 25.337", "Ge -2.170 5.749 27.794", "Ge -0.167 -0.044 28.611", "Ge -0.190 -0.052 31.066", "Ge -6.213 1.110 31.877", "Ge -6.233 1.101 34.328", "Ge -4.225 2.250 35.143", "Ge -6.292 5.742 37.545", "Ge -4.339 6.917 38.424", "Ge -7.873 0.044 40.941", "Ge -8.319 2.274 37.631", "Ge -6.244 3.438 38.401", "Ge -4.981 3.576 40.744", "Ge -2.274 5.683 37.770", "Ge -8.257 -0.049 38.459", "Ge -5.134 0.067 40.780", "Ge -4.196 2.282 37.590", "Ge 0.550 3.564 40.883", "Ni -2.110 0.072 42.213", "Ni -6.295 1.769 42.075", "Ni -4.963 1.792 44.505", "Ni -0.891 0.089 44.631", "Ge -3.241 0.079 44.461", "Ge -0.608 1.778 42.887", "Ge -3.900 1.698 42.344", "Ge -6.592 0.084 43.807", "Ni -6.655 0.073 46.113", "Ni -2.672 1.838 46.035", "Ge -5.082 1.821 46.824", "Ge -0.319 1.836 46.164", "Sc -2.183 3.561 41.455", "Ni -6.292 5.339 42.101", "Ni -4.967 5.315 44.514", "Ni -0.928 3.542 44.518", "Ge -3.289 3.552 44.338", "Ge -0.609 5.330 42.923", "Ge -3.896 5.416 42.369", "Ge -6.503 3.549 43.746", "Ni -6.672 3.552 46.051", "Ni -2.675 5.259 46.037", "Ge -5.081 5.277 46.829", "Ge -0.324 5.267 46.153", "Ge -2.253 3.371 38.676", "Ni -1.367 1.805 48.408", "Ni -5.368 0.072 48.445", "Ge -7.717 0.070 48.327", "Ge -2.945 0.072 47.651", "Ni -3.074 0.068 49.970", "Ni -7.097 1.805 49.921", "Ni -5.811 1.804 52.295", "Ni -1.755 0.065 52.334", "Ge -4.115 0.064 52.236", "Ge -1.490 1.803 50.726", "Ge -4.749 1.802 50.063", "Ge -7.384 0.066 51.545", "Ni -7.453 0.061 53.860", "Ni -3.458 1.799 53.819", "Ni -2.141 1.799 56.191", "Ni -6.135 0.061 56.232", "Ge -0.462 0.061 56.109", "Ge -5.868 1.799 54.613", "Ge -1.105 1.799 53.941", "Ge -3.726 0.061 55.438", "Ni -1.366 5.288 48.407", "Ni -5.363 3.546 48.459", "Ge -7.713 3.546 48.324", "Ge -2.954 3.548 47.670", "Ni -3.074 3.542 49.984", "Ni -7.097 5.282 49.921", "Ni -5.810 5.276 52.294", "Ni -1.759 3.540 52.332", "Ge -4.119 3.539 52.238", "Ge -1.491 5.280 50.725", "Ge -4.749 5.286 50.062", "Ge -7.390 3.542 51.545", "Ni -7.453 3.537 53.860", "Ni -3.458 5.274 53.819", "Ni -2.141 5.274 56.191", "Ni -6.135 3.537 56.232", "Ge -0.462 3.537 56.109", "Ge -5.868 5.274 54.613", "Ge -1.105 5.274 53.941", "Ge -3.726 3.537 55.438"]}, "notes_on_the_results": {"warnings": ["At the interface r²SCAN puts Sc 0.35 eV lower in place of Ge, so the main values aren't those of its lowest site.", "In r²SCAN a site in the second atomic layer of NiGe is only 0.05 eV over the interface's lowest and gives a shift of −0.08 eV, so the shift hangs on which is taken.", "In r²SCAN the Fermi level of the doped cell lies at or past a band edge of Ge. Carriers then limit the shift, which depends on the method's gap and the slab's thickness.", "At the interface, the listed site with Sc in place of Ni and an r²SCAN energy of +0.05 eV is lower in energy than the main one in the wider cell, and the lower density's values take it. In r²SCAN the main site lies 0.5 eV higher there than in the small cell, so its low energy may be only the dense sheet's.", "Inside NiGe, r²SCAN puts Sc 0.53 eV lower in place of Ge, so the main value from there isn't counted from its lowest site.", "In r²SCAN the segregation energy from NiGe changes by −0.27 eV at the lower density, so the main value isn't a lone dopant's."]}, "run_times": ["r²SCAN relaxation in our DFT code, 40 runs (152 to 153 atoms): 459 to 1,544 s each on 16 vCPUs (AMD EPYC, Intel Xeon).", "search of the dopant's sites with the learned potential PET-MAD (152 atoms): 815 s on 16 vCPUs (AMD EPYC).", "r²SCAN single point in our DFT code, 12 runs (2 to 152 atoms): 5 to 219 s each on 16 vCPUs (AMD EPYC).", "r²SCAN single point in our DFT code, 15 runs (152 to 304 atoms): 239 to 1,055 s each on 32 vCPUs (AMD EPYC).", "HSE06 single point in our DFT code, 10 runs (152 atoms): 239 to 578 s each on 32 vCPUs (AMD EPYC).", "HSE06 single point in our DFT code (2 atoms): 7 s on 16 vCPUs (AMD EPYC).", "HSE06 single point in our DFT code (8 atoms): 141 s on 16 vCPUs (AMD EPYC).", "r²SCAN relaxation in our DFT code, 3 runs (304 atoms): 774 to 1,244 s each on 32 vCPUs (AMD EPYC).", "r²SCAN relaxation in our DFT code (304 atoms): 942 s on 60 vCPUs (Intel Xeon).", "r²SCAN single point in our DFT code (304 atoms): 570 s on 60 vCPUs (Intel Xeon).", "r²SCAN band edges of a bulk crystal in our DFT code, 2 runs (2 atoms): 6 to 7 s each on 16 vCPUs (AMD EPYC).", "HSE06 band edges of a bulk crystal in our DFT code (2 atoms): 9 s on 16 vCPUs (AMD EPYC)."]}